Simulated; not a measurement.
{"formula": "EuMg5Bi2Sb2", "space_group": "P-3m1", "property": "band gap", "method": {"name": "HSE06, without phonons or spin–orbit coupling", "program": "our DFT code", "known_error": "In our tests on three rock-salt chalcogenides of divalent europium, HSE06's gap was 1 to 1.5 eV narrower than the measured one, and we have no test on its other compounds."}, "notes": ["The least direct gap is taken within one spin.", "With divalent europium this gap depends on the code: VASP's is usually about 0.3 eV narrower than our DFT code's.", "Spin–orbit coupling, which is left out, may narrow or close this gap.", "In our tests on 266 insulators with bismuth, it took 0.45 eV off the gap in the median, and up to 1.7.", "HSE06 with spin–orbit coupling isn't set up here for magnets.", "The remaining notes are on the crystal's structure and ground state.", "r²SCAN can make the volume of a compound of divalent Eu 5% too small."], "caution": "The crystal's structure or ground state is in some doubt; see the notes after the results.", "structure": {"cell": {"a": 4.664, "c": 15.036}, "sites": [["Eu", "1a", 0, 0, 0], ["Mg", "1b", 0, 0, 0.5], ["Mg", "2d", "1/3", "2/3", 0.1907], ["Mg", "2d", "1/3", "2/3", 0.6795], ["Bi", "2d", "1/3", "2/3", 0.3907], ["Sb", "2d", "1/3", "2/3", 0.8718]], "relaxed_in": "r²SCAN+rVV10", "starting_structure": "a calculated one, made by putting other elements into a structure from the Materials Project or the Crystallography Open Database and relaxing it with the learned potential PET-OMat"}, "values": {"band_gap_eV": 0.5, "gap_type": "indirect", "valence_top_at": "Γ", "conduction_bottom_at": "M", "least_direct_gap_eV": 0.92, "least_direct_gap_at": "Γ", "band_gap_with_spin_orbit_eV": null}, "ground_state": {"method": "r²SCAN+rVV10", "program": "our DFT code", "energy_above_hull_meV_per_atom": 0, "band_gap_eV": 0.0, "band_gap_with_spin_orbit_eV": 0.0, "magnetic_order": "ferromagnetic", "kind_of_order_is_decided_in_this_method": false}, "notes_on_the_results": {"notes": ["Both edges belong to the majority spin.", "The structure was relaxed as a metal's, since r²SCAN+rVV10 leaves it no gap.", "The remaining notes are on the crystal's structure and ground state.", "The magnetic order is undecided, since the lowest states are too close to rank with confidence.", "r²SCAN puts europium's filled 4f states too high, which often closes a gap, and then makes its magnetic order unreliable. In that functional the crystal's electrons nearly fill whole bands, so the real one may well be a semiconductor.", "Spin–orbit coupling takes the ground state's density of states at the Fermi level from 0.06 to 0.20 per eV per atom.", "r²SCAN+rVV10 can choose the wrong magnetic order in a metal."]}, "run_times": {"this_property": ["Our DFT code, HSE06 single point with band energies, 2 runs (10 atoms, 72 k-points, spin-polarised): 36 s (bands at 1 k-point) and 57 s (bands at 4 k-points) on 16 vCPUs (AMD EPYC).", "Our DFT code, HSE06 single point with band energies (10 atoms, 72 k-points, bands at 1 k-point, spin-polarised): 21 s on 32 vCPUs (AMD EPYC).", "Our DFT code, PBEsol+U single point, 2 runs (10 atoms, 16 k-points, spin-polarised): 5 s each on 4 vCPUs.", "Our DFT code, PBEsol+U search for the lowest filling of the orbitals (10 atoms, 16 k-points, spin-polarised, light settings): 11 s on 4 vCPUs (Intel Xeon).", "Together these used 37 vCPU-minutes."]}}